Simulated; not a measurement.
{"reaction": "[Au(C₂H₈N₂)(H₂O)₂]³⁺ + C₂H₈N₂ ⇌ [Au(C₂H₈N₂)₂]³⁺ + 2 H₂O", "what": "Binding of C₂H₈N₂, to give Au(III) with 2 × ethylenediamine, at a net charge of +3", "ligand": {"name": "ethylenediamine", "as_a_neutral_molecule": "C₂H₈N₂", "SMILES_without_its_movable_protons,_and_with_its_donors_numbered": "[NH2:1]CC[NH2:2]"}, "about": "An equilibrium in water at 25 °C and infinite dilution, of the sort that decides what wet etches, cleans and polishes dissolve and keep in solution. A complex here has one central atom, and is given in its lowest form found, with whatever number of bound waters that has. Ions and ligands are crossed to fill series, so many of these species would really precipitate, polymerise or react further, or form too slowly to be seen, and none of that is considered.", "series": ["Binding of C₂H₈N₂, to give M(III) with 2 × ethylenediamine, at a net charge of +3", "Binding of L, with a charge of 0, to give Au(III) with 2 × L, at a net charge of +3", "Binding of C₂H₈N₂, to give Au(III) with n × ethylenediamine, at a net charge of +3"], "method": {"solvent": "There are two models of the water, both inside a continuum. The fuller one gives each solute 12 explicit outer waters, beyond any that are bound to its centre. The other has no outer waters. The continuum has no hydrogen bonds, and hydrates small or highly charged ions too weakly, so without outer waters a reaction that neutralises charge is often too favourable by many powers of ten.", "structures": "The learned potential OrbMol-v2, with a cheap continuum and corrections from DFT, searched the number of bound waters, the donors, the protons' places, the shape and the conformation. The lowest forms were then relaxed in B3LYP-D4 by PySCF, in C-PCM water with SMD's radii, with def2-SVP on H to F, def2-TZVP on heavier atoms (less the main groups' f functions), and diffuse functions on N, chalcogens and halogens. They were ranked by their free energy in ωB97M-V, the main method, less 8 kJ/mol for each bound water, which is our estimate of its gain from outer waters. The lowest was given outer waters, as were any close second and any likely form with one or two more bound waters, which may last only among outer ones. The lowest of those was then taken, by that method and the potential's vibrations, or by DFT's own where those were in doubt. It's used in every method. The model with no outer waters uses the form from which that cluster was begun, which needn't be its own lowest. Except under its clusters, a species is described below as it is with no outer waters.", "outer_waters": "The learned potential searched about 250 arrangements of the outer waters on that form, and B3LYP-D4 relaxed the whole of the likeliest cluster in which the solute keeps its protons and ligands. Its vibrations are from one-sided differences of DFT's forces, less the potential's estimate of their anharmonic error. A solute X has the chemical potential of X(H₂O)₁₂, less that of (H₂O)₁₂ at a twelfth of the liquid's concentration. One minimum so stands for the liquid's many arrangements. Bound waters may come off as it relaxes, which leaves more than 12 outer ones, and those further ones are subtracted at water's own chemical potential. The solute's conformation isn't searched again among the waters, so it may keep an inner hydrogen bond that they would really open. A free ligand, or an ion with only water's ligands, usually has the mean of two or three independent searches. Any CCSD(T) value with outer waters is ωB97M-V's, plus what CCSD(T) changes in the reaction without them, in which each proton is for this counted as H₃O⁺ less H₂O. There is none if a species has another form among the waters.", "free_energies": "All methods share the terms for nuclear motion: a rigid rotor with B3LYP-D4's unscaled harmonic vibrations, from differences of its forces, with Grimme's free-rotor entropy for modes under about 100 cm⁻¹. Small imaginary wavenumbers, which waters' nearly free turns often give, count as real. The terms include the spin's multiplicity and the symmetry number, which for a complex and its clusters is that of its donors on the nearest ideal polyhedron, halved if it's chiral and its ligand isn't. A linear complex has the whole molecule's, if that is larger. Other forms, conformers and orbital degeneracy aren't counted. Solutes are at 1 mol/L, and water is the pure liquid.", "energies": "Final energies are single points by PySCF, in the def2-TZVPD basis with density fitting, in SMD's continuum of water at 25 °C, with SMD18's radii for Br and I and at least 2 Å for each metal. Elements past Kr have def2's scalar-relativistic core potentials, and there is no other relativity, no spin–orbit coupling and no counterpoise correction. The second continuum is C-PCM, with 1.2 times the van der Waals radii (1.32 Å for H, and at least 2.4 Å for metals) and no surface tensions. The values in a vacuum are on the same structures. There most ions with two or more negative charges don't bind their last electrons, which only the basis holds in. CCSD(T) is a composite estimate of its basis limit in a vacuum, with ωB97M-V's solvation energy added: Hartree–Fock in quadruple zeta, MP2's correlation extrapolated from triple and quadruple zeta (both by PySCF), and Psi4's DLPNO-CCSD(T) less its local MP2 in triple zeta, with its normal cut-offs, but for a tight one on pairs and looser ones on triples. The bases are jun-cc-pV(n+d)Z for H, B to F and Al to Cl, cc-pwCVnZ for the d block, and aug-cc-pwCVnZ less its highest diffuse shell for the heavier p block, with core potentials from Cu on. The d block's outer cores and the heavier p block's d shells are correlated, and other cores are frozen. On 14 small reactions of ours, the local approximation was 0.014 eV (0.6% of their mean size) from canonical CCSD(T) on average, and at most 0.04 eV (3%), and bound every complex a little too weakly.", "water": "With outer waters, a water molecule's chemical potential is the step from (H₂O)₁₂ to (H₂O)₁₃, by the means of about 16 searches of each. Without them, it's that of one molecule in the continuum, at 55.34 mol/L.", "properties": "Charges, spins and Wiberg's bond orders are of ωB97M-V's orbitals in SMD, in intrinsic atomic orbitals that are built on the free atoms' Hartree–Fock orbitals. The frontier levels are that calculation's too, where the lowest empty one is often a diffuse state, and the dipole is about the centre of mass.", "tests": "Of 464 species that were searched again with twice the starts, 13 came out over 14 kJ/mol lower with outer waters, which is 2.5 powers of ten in a constant, and 13 as much higher. The largest fall was 25 kJ/mol. Of 925 searches of outer waters on ions that had several, 1 ended over 25 kJ/mol above their middle one, or the lower of two. Such a stray is left out, but wouldn't be noticed in a complex with a ligand, which nearly always has only one. In 189 reactions with no outer waters, ωB97M-V/def2-QZVPPD was 2.9 kJ/mol from the main method on average (4.2% of their free energies' mean size). In 189 reactions with no outer waters, ωB97M-V by Psi4 was 0.9 kJ/mol from the main method on average (1.3% of their free energies' mean size).", "runs": "The runs below include those on rival forms, whose warnings needn't apply to the forms that are used."}, "doubts": ["Some of these results are doubtful; see the notes after them."], "results": [{"model": "with 12 outer waters", "equation": "[Au(C₂H₈N₂)(H₂O)₂]³⁺ + C₂H₈N₂ ⇌ [Au(C₂H₈N₂)₂]³⁺ + 2 H₂O", "known_error": "Against 553 binding constants that were measured, or follow from measured constants, ωB97M-V's values with 12 outer waters were 2.5 powers of ten off on average (50% of their mean size), with a mean error of +1.8. The other methods' average misses were: PBE0-D3(BJ) 3.3, r²SCAN-D4 2.9, CCSD(T) 2.5 (on 131). Between like-charged cases that differ only in the ion or the ligand, the 2741 changes were off by 67% of their measured mean size, and 92% of the 1754 of a power of ten or more had the right sign. Within one oxidation state, the 2708 changes were off by 67% of their measured mean size, and 92% of the 1736 of a power of ten or more had the right sign. The check of ωB97M-V, whose marks were 2 powers of ten, 50% and 85%, was missed. For the 172 with a ligand that we class, like this one, as binding by two donors, the mean error was +2.3, with a standard deviation of 1.8. For the 21 with this ligand, the mean error was +2.8, with a standard deviation of 1.6. Too few have this case's charges or this ion to give an error for those.", "scatter": "Independent searches of one solute's outer waters scatter by about 6 kJ/mol, which here is a standard deviation of about 1.5 in the value.", "log₁₀ K of binding": {"ωB97M-V": 26.7, "PBE0-D3(BJ)": 28.3, "r²SCAN-D4": 24.3, "CCSD(T)": 29.9}, "agreement": "The 4 methods agree in sign, and span 5.6, or 21% of ωB97M-V's value. They share the structures and the model of the water, whose errors aren't in that spread."}, {"model": "with no outer waters", "equation": "[Au(C₂H₈N₂)(H₂O)₂]³⁺ + C₂H₈N₂ ⇌ [Au(C₂H₈N₂)₂]³⁺ + 2 H₂O", "known_error": "Against 553 binding constants that were measured, or follow from measured constants, ωB97M-V's values with no outer waters were 9.3 powers of ten off on average (185% of their mean size), with a mean error of +9.3. The other methods' average misses were: PBE0-D3(BJ) 10.0, r²SCAN-D4 10.1, LC-ωPBE-D3(BJ) 10.4, CCSD(T) 9.1 (on 188). Between like-charged cases that differ only in the ion or the ligand, the 2741 changes were off by 121% of their measured mean size, and 93% of the 1754 of a power of ten or more had the right sign. Within one oxidation state, the 2708 changes were off by 120% of their measured mean size, and 93% of the 1736 of a power of ten or more had the right sign. The check of ωB97M-V, whose marks were 2 powers of ten, 50% and 85%, was missed. For the 172 with a ligand that we class, like this one, as binding by two donors, the mean error was +9.8, with a standard deviation of 4.6. For the 21 with this ligand, the mean error was +5.5, with a standard deviation of 1.2. Too few have this case's charges or this ion to give an error for those.", "log₁₀ K of binding": {"ωB97M-V": 37.6, "PBE0-D3(BJ)": 39.8, "r²SCAN-D4": 38.1, "LC-ωPBE-D3(BJ)": 40.4, "CCSD(T)": 40.8}, "agreement": "The 5 methods agree in sign, and span 3.2, or 9% of ωB97M-V's value. They share the structures and the model of the water, whose errors aren't in that spread.", "in_another_continuum": {"ωB97M-V in C-PCM": 45.1}}], "free_energy's_parts_kJ_per_mol": {"ωB97M-V energy in a vacuum": -354.9, "ωB97M-V SMD solvation": 140.5, "B3LYP-D4 nuclear motion, with spin and symmetry": -0.2, "total with no outer waters": -214.6, "ωB97M-V change to the model with outer waters": 62.1, "total with 12 outer waters": -152.4}, "species": [{"species": "[Au(C₂H₈N₂)(H₂O)₂]³⁺", "spin": "singlet", "spins_tried": ["singlet"], "coordination_number": 4, "shape": "square planar", "opposite_each_other": ["H₂O and amine N of C₂H₈N₂", "H₂O and amine N of C₂H₈N₂"], "bonds_to_the_centre": [{"donor": "amine N of C₂H₈N₂", "B3LYP-D4_lengths_Å": [2.023, 2.024], "ωB97M-V_bond_orders": [0.54, 0.54]}, {"donor": "H₂O", "B3LYP-D4_lengths_Å": [2.06, 2.061], "ωB97M-V_bond_orders": [0.3, 0.3]}], "ωB97M-V_charges_e": {"Au": 1.45, "C₂H₈N₂": 1.02, "H₂O, on average": 0.26}, "most_positive_proton": {"on": "O", "ωB97M-V_charge_e": 0.472, "B3LYP-D4_bond_length_Å": 0.979}, "ωB97M-V_levels_eV": {"highest filled": -12.817, "lowest empty": -2.295}, "ωB97M-V_dipole_D": 1.33, "ωB97M-V_SMD_solvation_energy_kJ_per_mol": -1953.5, "CCSD_T1_diagnostic": 0.0133, "B3LYP-D4_zero_point_energy_kJ_per_mol": 444.9, "symmetry_number": 2, "searched": {"relaxations by the learned potential": 176, "constitutions ranked by DFT": 6, "forms that DFT began to relax": 9}, "its_clusters_with_outer_waters": [{"hydrogen_bonds_given_to_the_outer_waters": 8, "hydrogen_bonds_taken_from_them": 0, "ωB97M-V_charge_on_them_e": 0.7, "B3LYP-D4_bonds_to_the_centre_Å": {"amine N of C₂H₈N₂": [2.022, 2.024], "H₂O": [2.035, 2.041]}, "ωB97M-V_chemical_potential_less_that_with_no_outer_waters_kJ_per_mol": -90.8}]}, {"species": "C₂H₈N₂", "spin": "singlet", "most_positive_proton": {"on": "N", "ωB97M-V_charge_e": 0.289, "B3LYP-D4_bond_length_Å": 1.022}, "ωB97M-V_most_negative_donor's_charge_e": -0.72, "ωB97M-V_levels_eV": {"highest filled": -8.885, "lowest empty": 1.43}, "ωB97M-V_dipole_D": 0.48, "ωB97M-V_SMD_solvation_energy_kJ_per_mol": -39.3, "CCSD_T1_diagnostic": 0.0093, "B3LYP-D4_zero_point_energy_kJ_per_mol": 288.7, "symmetry_number": 2, "searched": {"relaxations by the learned potential": 132, "constitutions ranked by DFT": 1, "forms that DFT began to relax": 5}, "its_clusters_with_outer_waters": [{"hydrogen_bonds_given_to_the_outer_waters": 0, "hydrogen_bonds_taken_from_them": 2, "ωB97M-V_charge_on_them_e": -0.24, "ωB97M-V_chemical_potential_less_that_with_no_outer_waters_kJ_per_mol": 13.5}, {"hydrogen_bonds_given_to_the_outer_waters": 1, "hydrogen_bonds_taken_from_them": 2, "ωB97M-V_charge_on_them_e": -0.2, "ωB97M-V_chemical_potential_less_that_with_no_outer_waters_kJ_per_mol": 15.6}, {"hydrogen_bonds_given_to_the_outer_waters": 1, "hydrogen_bonds_taken_from_them": 2, "ωB97M-V_charge_on_them_e": -0.24, "ωB97M-V_chemical_potential_less_that_with_no_outer_waters_kJ_per_mol": 13.2}]}, {"species": "[Au(C₂H₈N₂)₂]³⁺", "spin": "singlet", "spins_tried": ["singlet"], "coordination_number": 4, "shape": "square planar", "bonds_to_the_centre": [{"donor": "amine N of C₂H₈N₂", "B3LYP-D4_lengths_Å": [2.062, 2.062, 2.062, 2.063], "ωB97M-V_bond_orders": [0.42, 0.42, 0.42, 0.42]}], "ωB97M-V_charges_e": {"Au": 1.34, "C₂H₈N₂, on average": 0.83}, "most_positive_proton": {"on": "N", "ωB97M-V_charge_e": 0.378, "B3LYP-D4_bond_length_Å": 1.028}, "ωB97M-V_levels_eV": {"highest filled": -12.339, "lowest empty": -1.473}, "ωB97M-V_dipole_D": 0.0, "ωB97M-V_SMD_solvation_energy_kJ_per_mol": -1790.6, "CCSD_T1_diagnostic": 0.0125, "B3LYP-D4_zero_point_energy_kJ_per_mol": 616.4, "symmetry_number": 4, "searched": {"relaxations by the learned potential": 264, "constitutions ranked by DFT": 10, "forms that DFT began to relax": 9}, "B3LYP-D4_harmonic_wavenumbers_cm⁻¹": "69 134 139 140 218 262 293 312 348 464 473 548 561 563 576 722 760 777 806 883 888 890 903 990 992 1016 1036 1060 1061 1114 1125 1159 1166 1199 1220 1268 1272 1313 1316 1316 1318 1375 1377 1426 1428 1447 1448 1454 1455 1555 1559 1560 1563 3096 3096 3096 3097 3159 3160 3169 3169 3426 3428 3429 3434 3495 3496 3496 3498", "B3LYP-D4_atoms_Å": "Au 0.000 0.000 0.000; N -1.764 0.591 0.891; C -2.021 2.031 0.574; C -0.700 2.760 0.668; N 0.281 2.033 -0.200; H -1.652 0.452 1.905; H -2.548 -0.004 0.592; H -2.430 2.077 -0.444; H -2.760 2.431 1.282; H -0.308 2.745 1.694; H -0.781 3.801 0.326; H 1.248 2.297 0.029; H 0.134 2.263 -1.192; N 1.773 -0.590 -0.872; C 1.700 -2.047 -1.210; C 1.003 -2.745 -0.064; N -0.292 -2.034 0.177; H 1.984 -0.024 -1.704; H 2.522 -0.409 -0.188; H 2.717 -2.432 -1.367; H 1.126 -2.142 -2.141; H 0.799 -3.801 -0.291; H 1.593 -2.679 0.860; H -0.683 -2.272 1.098; H -0.995 -2.301 -0.526", "its_clusters_with_outer_waters": [{"hydrogen_bonds_given_to_the_outer_waters": 8, "hydrogen_bonds_taken_from_them": 0, "ωB97M-V_charge_on_them_e": 0.48, "B3LYP-D4_bonds_to_the_centre_Å": {"amine N of C₂H₈N₂": [2.057, 2.059, 2.06, 2.061]}, "ωB97M-V_chemical_potential_less_that_with_no_outer_waters_kJ_per_mol": -32.7}], "the_first_cluster's_B3LYP-D4_atoms_Å": "Au 0.000 0.000 0.000; N -1.616 0.419 1.207; C -1.821 1.891 1.271; C -0.455 2.537 1.377; N 0.389 2.004 0.271; H -1.379 0.035 2.146; H -2.470 -0.088 0.897; H -2.333 2.206 0.351; H -2.455 2.136 2.135; H 0.028 2.276 2.329; H -0.513 3.632 1.296; H 1.400 2.179 0.448; H 0.130 2.445 -0.634; N 1.656 -0.422 -1.145; C 1.470 -1.727 -1.835; C 0.790 -2.673 -0.866; N -0.424 -1.987 -0.343; H 1.851 0.354 -1.819; H 2.456 -0.464 -0.477; H 2.447 -2.111 -2.160; H 0.842 -1.559 -2.721; H 0.498 -3.615 -1.351; H 1.447 -2.899 -0.014; H -0.804 -2.443 0.511; H -1.190 -1.987 -1.044; O -6.259 -1.301 1.635; H -6.583 -0.391 1.736; H -6.927 -1.737 1.083; O -3.009 -0.313 5.565; H -3.833 -0.799 5.401; H -3.271 0.621 5.549; O 3.173 2.399 0.767; H 3.438 2.979 1.497; H 3.576 2.787 -0.047; O -1.821 -2.907 1.979; H -1.850 -3.794 2.366; H -1.545 -2.293 2.703; O -0.428 2.740 -2.357; H -0.911 1.933 -2.672; H -0.863 3.501 -2.769; O -1.480 0.415 -3.268; H -1.982 -0.259 -2.751; H -0.716 -0.066 -3.622; O 2.119 1.753 -2.893; H 1.272 2.235 -2.763; H 2.809 2.323 -2.493; O -1.113 -0.909 3.694; H -1.777 -0.687 4.394; H -0.249 -0.912 4.132; O 3.806 -0.275 0.737; H 3.588 -0.684 1.588; H 3.644 0.690 0.865; O -3.710 -1.429 0.584; H -3.211 -2.086 1.120; H -4.624 -1.390 0.951; O 4.135 3.299 -1.640; H 4.106 4.256 -1.805; H 5.041 3.034 -1.866; O -2.800 -1.587 -1.932; H -3.282 -1.541 -1.066; H -3.269 -2.240 -2.472"}], "notes_on_the_results": {"doubts": ["C₂H₈N₂: In a cluster with outer waters: It has an imaginary wavenumber of 102i cm⁻¹, which was counted as real, so it may not be a minimum."]}, "run_times": ["a search by a learned potential (OrbMol-v2, with a cheap continuum), with single points and forces by B3LYP-D4 in C-PCM water in PySCF (22 atoms): 288 s on 8 vCPUs (AMD EPYC).", "relaxation of the likeliest forms by B3LYP-D4 in C-PCM water, in PySCF, 2 runs (22 to 31 atoms): 552 to 801 s each on 8 vCPUs (AMD EPYC, Intel Xeon).", "a search by a learned potential (OrbMol-v2, with a cheap continuum), with single points by B3LYP-D4 in C-PCM water in PySCF, 2 runs (3 to 12 atoms): 18 to 60 s each on 8 vCPUs (AMD EPYC).", "relaxation of the likeliest forms by B3LYP-D4 in C-PCM water, in PySCF, 2 runs (3 to 12 atoms): 17 to 76 s each on 4 vCPUs (AMD EPYC).", "vibrations by B3LYP-D4 in C-PCM water, in PySCF, 2 runs (3 to 12 atoms): 5 to 132 s each on 4 vCPUs (AMD EPYC).", "def2-TZVPD single points in PySCF, in four functionals in SMD water, and in ωB97M-V also in C-PCM and a vacuum, 13 runs (3 to 28 atoms): 11 to 1,606 s each on 4 vCPUs (AMD EPYC, Intel Xeon).", "vibrations by B3LYP-D4 in C-PCM water, in PySCF, 2 runs (19 to 25 atoms): 290 to 838 s each on 16 vCPUs (AMD EPYC, Intel Xeon).", "a search of outer waters by a learned potential (OrbMol-v2, with a cheap continuum), 5 runs (48 to 61 atoms): 456 to 1,196 s each on 32 vCPUs (AMD EPYC, Intel Xeon).", "relaxation with outer waters by B3LYP-D4 in C-PCM water, in PySCF, 5 runs (48 to 61 atoms): 734 to 1,113 s each on 16 vCPUs (AMD EPYC, Intel Xeon).", "vibrations with outer waters by B3LYP-D4 in C-PCM water, in PySCF, 8 runs (48 to 61 atoms): 1,394 to 3,792 s each on 32 vCPUs (AMD EPYC, Intel Xeon).", "def2-TZVPD single points in PySCF, in three functionals in SMD water, 4 runs (48 to 55 atoms): 549 to 2,179 s each on 16 vCPUs (AMD EPYC, Intel Xeon).", "a search by a learned potential (OrbMol-v2, with a cheap continuum), with single points and forces by B3LYP-D4 in C-PCM water in PySCF (34 atoms): 499 s on 16 vCPUs (AMD EPYC).", "def2-TZVPD single points in PySCF, in three functionals in SMD water (61 atoms): 898 s on 32 vCPUs (Intel Xeon)."]}